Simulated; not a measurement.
{"material": "amorphous Hf₅₈Zr₃₄Ti₈ oxide", "family": "amorphous high-κ oxides", "design": {"base": "Hf", "second": "Zr", "second_percent": 34, "third": "Ti", "third_percent": 8, "fourth": null, "fourth_percent": 0, "nitrogen": 0}, "nominal_atomic_percent": {"Hf": 19.33, "O": 66.67, "Ti": 2.67, "Zr": 11.33}, "method": "One cell of this glass, which learned potentials quenched from the melt and DFT then relaxed. One cell's values scatter about the glass's. Springs kept the hot anions from pairing. So fast a quench leaves more disorder than a real glass has, and the composition may really crystallise or unmix. VASP then calculated the cells in r²SCAN+rVV10 at one k-point, without spin. A cell counts as relaxed if no force is over 0.15 eV/Å. A learned potential proposes how the ions follow a strain or a field, and directions in which it slides are pinned. That can leave one cell's modulus a fifth too high. The moduli are Voigt's averages, an upper bound. Neighbours are counted within 1.32 times the cation's usual distance to its three nearest anions, and their means are over the cations. The mean bond length averages each kind of bond's median. The formation energy is from the elements' crystals and molecules, whose runs had their own cutoff and k-meshes, with no correction. The electrons' responses are plain r²SCAN's. The spectrum is of independent electrons on a finer mesh, with the empty bands raised by HSE06's shift. Tauc's line is fitted where α is 30,000 to 200,000 per cm, and no gap is given where it ends well below the cells' lowest transitions. The index is at 633 nm, from ε∞ in a finite field, with that spectrum's dispersion.", "check_against_measurements": {"summary": "Against measurements on dense films and bulk glasses of oxides and oxynitrides, this method's mean error, and its root-mean-square error in a change, were: density 1% low and 5% (45 cases); Young's modulus 18% low and 21% (29 cases); index 1% high and 3% (34 cases); dielectric constant κ 3% low and 37% (76 cases); Tauc gap 13% low and 23% (31 cases, and 1 with no value). Over amorphous materials of all sorts, they were 1% high and 2% for 50 bond lengths, and 1% high and 13% for 53 coordination numbers. No formation energy or thermal conductivity was compared.", "properties": {"density": {"bar": "met", "least_change_taken_as_resolved": "12%"}, "Young's modulus": {"bar": "missed, with an error in a change of 21% (23% among films), against a bar of 11% and 64% for predicting no change", "least_change_taken_as_resolved": "26%"}, "refractive index": {"bar": "missed, with an error in a change of 4.1% among films, against a bar of 3.5% and 19% for predicting no change", "least_change_taken_as_resolved": "7%"}, "dielectric constant κ": {"bar": "missed, with an error in a change of 37% (45% among films), against a bar of 15% and 90% for predicting no change", "least_change_taken_as_resolved": "57%"}, "Tauc gap": {"bar": "missed, with an error in a change of 23%, against a bar of 9% and 39% for predicting no change", "least_change_taken_as_resolved": "26%"}, "mean bond length": {"bar": "missed, with an error in a change of 2.7% among films, against a bar of 2% and 22% for predicting no change", "least_change_taken_as_resolved": "4%"}, "mean coordination number": {"bar": "missed, with an error in a change of 13% (15% among films), against a bar of 10% and 69% for predicting no change", "least_change_taken_as_resolved": "17%"}}}, "known_limit": "In the comparison with measurements, five of nine films with much La or Zr had a calculated κ of 1.6 to 1.8 times the measured one, though two of LaLuO₃ had a third too little. So a rise in κ that comes from adding either may not be real.", "atoms_in_the_cell": {"Hf": 19, "O": 66, "Ti": 3, "Zr": 11}, "density_g_per_cm3": 7.604, "youngs_modulus_gpa": 140.535, "mean_coordination": 6.455, "mean_bond_length_angstrom": 2.102, "formation_energy_ev_per_atom": -3.673, "static_dielectric_constant": 20.602, "refractive_index": 2.14, "tauc_gap_ev": 4.556, "bulk_modulus_gpa": 122.2, "shear_modulus_gpa": 53.708, "electronic_dielectric_constant": 4.431, "hse06_gap_between_levels_at_gamma_ev": 4.703, "failures": [], "structure_from_the_learned_potential": {"cubic_cell_side_angstrom": 10.704, "positions_angstrom": {"Hf": [[2.013, 9.364, 7.714], [0.372, 7.841, 2.359], [1.414, 5.325, 4.243], [3.289, 7.694, 5.356], [10.662, 8.753, 5.341], [6.139, 5.489, 6.522], [3.827, 0.38, 5.227], [5.544, 8.483, 7.8], [5.136, 5.672, 10.131], [2.331, 5.427, 0.977], [6.002, 8.959, 3.836], [6.495, 3.202, 4.439], [8.479, 0.51, 3.485], [5.444, 5.95, 2.763], [5.721, 0.604, 0.64], [7.54, 3.775, 1.572], [1.3, 2.411, 7.762], [0.191, 2.22, 1.071], [0.722, 1.685, 4.7]], "O": [[4.577, 1.351, 9.709], [8.051, 5.092, 5.983], [5.078, 4.77, 8.27], [0.751, 5.286, 10.432], [3.812, 9.312, 8.603], [3.14, 3.097, 8.288], [4.323, 10.138, 3.506], [8.959, 3.663, 8.442], [9.151, 0.777, 8.075], [10.613, 9.227, 7.314], [10.601, 2.67, 6.292], [2.286, 1.452, 6.185], [10.32, 5.37, 5.065], [5.242, 0.833, 6.702], [4.792, 9.171, 5.836], [4.761, 2.129, 4.439], [7.324, 9.386, 7.517], [1.771, 7.463, 0.82], [6.931, 10.022, 10.47], [1.76, 0.802, 0.82], [9.134, 7.632, 6.087], [6.081, 3.422, 6.462], [5.49, 5.043, 4.675], [7.955, 1.85, 5.27], [9.137, 8.649, 9.512], [5.547, 3.806, 2.549], [6.612, 5.346, 0.689], [3.31, 5.09, 2.889], [7.369, 10.112, 4.854], [0.79, 5.825, 2.422], [10.284, 1.795, 2.97], [6.897, 7.196, 4.852], [6.664, 7.746, 2.247], [7.042, 6.892, 7.871], [9.658, 7.446, 0.931], [1.348, 0.453, 8.449], [1.751, 3.382, 4.224], [1.395, 7.52, 4.373], [1.005, 2.606, 9.792], [3.082, 6.321, 9.505], [2.446, 1.09, 3.626], [9.727, 0.867, 10.662], [1.252, 8.772, 9.56], [9.285, 9.83, 2.148], [6.775, 10.375, 2.33], [4.085, 1.649, 1.577], [4.463, 7.452, 3.76], [1.895, 3.322, 1.5], [9.589, 7.732, 3.755], [2.074, 7.394, 7.203], [9.78, 6.387, 8.289], [1.566, 9.452, 2.556], [1.134, 4.558, 7.543], [6.86, 2.297, 0.262], [2.223, 9.56, 5.676], [4.212, 6.618, 1.067], [5.344, 7.662, 9.691], [4.089, 9.816, 0.848], [10.207, 10.614, 4.783], [3.845, 4.162, 0.1], [7.766, 5.072, 3.235], [4.615, 6.898, 6.88], [6.888, 1.728, 8.405], [9.257, 3.384, 0.614], [2.906, 5.627, 5.586], [7.545, 2.226, 2.882]], "Ti": [[8.607, 7.856, 7.802], [8.478, 6.356, 4.517], [2.823, 10.62, 2.148]], "Zr": [[10.324, 10.306, 9.216], [9.831, 4.68, 7.0], [7.477, 0.608, 6.749], [3.538, 3.035, 3.01], [3.431, 8.268, 10.467], [0.077, 7.019, 9.995], [2.9, 5.499, 7.663], [2.961, 2.335, 10.502], [8.466, 2.182, 9.588], [7.944, 8.871, 1.069], [5.074, 2.437, 7.929]]}}, "structure_relaxed_by_dft": {"cubic_cell_side_angstrom": 10.69, "positions_angstrom": {"Hf": [[1.992, 9.382, 7.699], [0.38, 7.815, 2.35], [1.43, 5.307, 4.24], [3.295, 7.697, 5.351], [10.661, 8.726, 5.332], [6.116, 5.501, 6.501], [3.846, 0.395, 5.217], [5.538, 8.494, 7.789], [5.122, 5.671, 10.114], [2.321, 5.413, 0.985], [6.007, 8.951, 3.829], [6.524, 3.23, 4.438], [8.483, 0.506, 3.468], [5.42, 5.955, 2.745], [5.707, 0.589, 0.645], [7.516, 3.766, 1.565], [1.289, 2.414, 7.765], [0.192, 2.227, 1.078], [0.728, 1.667, 4.703]], "O": [[4.573, 1.339, 9.701], [8.02, 5.059, 5.945], [5.05, 4.783, 8.253], [0.746, 5.253, 10.424], [3.797, 9.307, 8.569], [3.124, 3.091, 8.307], [4.33, 10.13, 3.495], [8.954, 3.656, 8.433], [9.141, 0.775, 8.082], [10.577, 9.209, 7.305], [10.588, 2.671, 6.276], [2.289, 1.432, 6.205], [10.301, 5.359, 5.036], [5.25, 0.827, 6.7], [4.805, 9.167, 5.815], [4.774, 2.133, 4.445], [7.327, 9.383, 7.498], [1.754, 7.442, 0.809], [6.909, 10.003, 10.43], [1.759, 0.807, 0.838], [9.146, 7.59, 6.071], [6.06, 3.432, 6.448], [5.479, 5.047, 4.655], [7.963, 1.862, 5.265], [9.114, 8.625, 9.514], [5.537, 3.805, 2.541], [6.593, 5.345, 0.689], [3.294, 5.096, 2.901], [7.373, 10.105, 4.843], [0.781, 5.799, 2.419], [10.272, 1.793, 2.982], [6.891, 7.187, 4.855], [6.667, 7.723, 2.246], [7.032, 6.902, 7.837], [9.651, 7.418, 0.929], [1.324, 0.461, 8.468], [1.757, 3.363, 4.231], [1.404, 7.494, 4.361], [0.996, 2.607, 9.793], [3.065, 6.316, 9.499], [2.455, 1.08, 3.642], [9.718, 0.864, 10.673], [1.251, 8.759, 9.542], [9.281, 9.811, 2.135], [6.773, 10.353, 2.315], [4.09, 1.638, 1.586], [4.463, 7.455, 3.75], [1.903, 3.314, 1.511], [9.573, 7.721, 3.743], [2.062, 7.404, 7.187], [9.753, 6.371, 8.267], [1.567, 9.434, 2.553], [1.122, 4.552, 7.531], [6.84, 2.286, 0.27], [2.224, 9.549, 5.662], [4.199, 6.607, 1.062], [5.319, 7.656, 9.67], [4.074, 9.798, 0.844], [10.196, 10.589, 4.782], [3.841, 4.163, 0.1], [7.752, 5.045, 3.24], [4.603, 6.914, 6.874], [6.883, 1.767, 8.384], [9.238, 3.366, 0.616], [2.918, 5.622, 5.59], [7.535, 2.221, 2.879]], "Ti": [[8.604, 7.864, 7.779], [8.474, 6.343, 4.497], [2.825, 10.604, 2.151]], "Zr": [[10.3, 10.285, 9.23], [9.804, 4.665, 6.97], [7.477, 0.622, 6.74], [3.55, 3.031, 3.02], [3.406, 8.26, 10.435], [0.074, 6.981, 9.966], [2.887, 5.493, 7.653], [2.96, 2.332, 10.492], [8.454, 2.178, 9.59], [7.94, 8.843, 1.044], [5.061, 2.442, 7.916]]}}, "run_times": ["melt and quench on the learned potential PET-MAD-S 1.6 (with VASP's single points, to correct its pressure), 6 runs (99 to 102 atoms): 7,155 to 9,277 s each on 4 vCPUs (AMD EPYC).", "r²SCAN+rVV10 relaxation in VASP, 6 runs (99 to 102 atoms): 517 to 2,470 s each on 16 vCPUs (AMD EPYC).", "r²SCAN response to a field in VASP, 4 runs (99 to 102 atoms): 1,044 to 2,633 s each on 16 vCPUs (AMD EPYC, Intel Xeon).", "r²SCAN+rVV10 force constants in VASP, 4 runs (99 to 102 atoms): 600 to 1,123 s each on 16 vCPUs (Intel Xeon).", "r²SCAN+rVV10 elastic constants in VASP, 6 runs (99 to 102 atoms): 1,184 to 1,765 s each on 16 vCPUs (AMD EPYC, Intel Xeon).", "HSE06 levels in VASP, 4 runs (99 to 102 atoms): 249 to 367 s each on 16 vCPUs (AMD EPYC, Intel Xeon).", "r²SCAN optical spectrum in VASP, 4 runs (99 to 102 atoms): 760 to 1,084 s each on 16 vCPUs (AMD EPYC, Intel Xeon)."]}